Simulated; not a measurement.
{"formula": "Cs2K3NaBr6", "space_group": "C2/m", "property": "band gap", "method": {"name": "HSE06, without phonons or spin–orbit coupling, but for the values that name the coupling", "program": "dft"}, "notes": ["The change that spin–orbit coupling makes to the gap is from HSE06 made self-consistent with it."], "values": {"band_gap_eV": 5.4, "gap_type": "direct", "valence_top_at": "Γ", "conduction_bottom_at": "Γ", "least_direct_gap_eV": 5.4, "band_gap_with_spin_orbit_eV": 5.24, "least_direct_gap_with_spin_orbit_eV": 5.24}, "structure": {"cell": {"a": 8.288, "b": 14.244, "c": 8.124, "beta": 109.81}, "sites": [["Cs", "4g", 0, 0.1662, 0], ["K", "2c", 0, 0, 0.5], ["K", "4h", 0, 0.3291, 0.5], ["Na", "2b", 0, 0.5, 0], ["Br", "4i", 0.2918, 0, 0.2505], ["Br", "8j", 0.2405, 0.3477, 0.2629]], "relaxed_in": "r²SCAN+rVV10", "starting_structure": "a calculated one from the Alexandria database"}, "ground_state": {"method": "r²SCAN+rVV10", "program": "dft", "energy_above_hull_meV_per_atom": 52, "band_gap_eV": 4.76, "magnetic_order": "none"}, "notes_on_the_results": {"on_the_method": {"known_error": "In our tests on ten ionic halides to which it gave 4 to 6 eV, HSE06 was 1.1 to 2.6 eV narrower than the measured band gap."}}, "run_times": {"this_property": ["HSE06 single point with band energies, 2 runs (12 atoms): 12 s (8 k-points, bands at 3 k-points) and 16 s (18 k-points, bands at 4 k-points) on 16 vCPUs (Intel Xeon).", "r²SCAN+SOC single point with band energies (12 atoms, 20 k-points, with a search for the band edges over many further k-points): 8 s on 16 vCPUs (AMD EPYC).", "HSE06+SOC single point (12 atoms, 8 k-points): 20 s on 16 vCPUs (AMD EPYC).", "r²SCAN single point, 2 runs (12 atoms): 11 s (3×3×3 k-mesh) and 32 s (100 k-points) on 4 vCPUs (Intel Xeon).", "r²SCAN single point with band energies (12 atoms, 3×3×3 k-mesh, bands at 75 k-points): 13 s on 16 vCPUs (Intel Xeon).", "r²SCAN single point with band energies (12 atoms, 3×3×3 k-mesh, bands at 5 k-points): 11 s on 4 vCPUs (Intel Xeon).", "Together these used 22 vCPU-minutes."]}}